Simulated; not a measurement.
{"formula": "LaVSe4", "space_group": "P-1", "property": "spin–orbit splittings at the band edges", "method": {"name": "r²SCAN with spin–orbit coupling", "program": "dft", "known_error": "In our tests on 11 semiconductors with no atom heavier than tellurium, r²SCAN's split-off energies were typically 5% under the measured ones (in Carrier and Wei, arXiv:cond-mat/0403409), while its gaps are usually too narrow, and its spin splittings have had only one test against measurement (Sakano et al., arXiv:1205.3005)."}, "notes": ["The bands, and so the gap, were made self-consistent with spin–orbit coupling, with no atom moved.", "The crystal has an inversion, which with time reversal keeps every level twofold, so no band's spins are split.", "Coordinates of k are in the reciprocal axes of the conventional cell.", "The remaining notes are on the crystal's structure and ground state.", "The gap in r²SCAN+rVV10 is typically 20 to 30% too narrow, by our tests."], "structure": {"cell": {"a": 6.881, "b": 7.057, "c": 7.202, "alpha": 88.35, "beta": 87.15, "gamma": 85.49}, "sites": [["La", "2i", 0.2221, 0.2154, 0.0696], ["V", "2i", 0.2439, 0.714, 0.2076], ["Se", "2i", 0.0257, 0.0889, 0.7276], ["Se", "2i", 0.237, 0.6246, 0.9059], ["Se", "2i", 0.2524, 0.4605, 0.3988], ["Se", "2i", 0.5088, 0.0973, 0.7462]], "relaxed_in": "r²SCAN+rVV10", "starting_structure": "a calculated one from the Open Quantum Materials Database"}, "values": {"r²SCAN_gap_without_the_coupling_eV": 1.17, "r²SCAN_gap_with_the_coupling_eV": 1.16, "valence_top_at": "near k = (0.01, 0.32, 0.23)", "conduction_bottom_at": "zone-boundary point k = (0, 0, 0.5)", "valence_spin_splitting_meV": 0, "valence_spin_splitting_coefficient_α_eV_Å": 0, "conduction_spin_splitting_meV": 0, "conduction_spin_splitting_coefficient_α_eV_Å": 0}, "ground_state": {"method": "r²SCAN+rVV10", "program": "dft", "energy_above_hull_meV_per_atom": 137, "magnetic_order": "none"}, "notes_on_the_results": {"notes": ["Without the coupling, neither edge is a threefold level that lies clear of the other bands, so no split-off energy is given."]}, "run_times": {"this_property": ["r²SCAN single point (12 atoms, 36 k-points): 14 s on 4 vCPUs (AMD EPYC).", "r²SCAN single point (12 atoms, 120 k-points): 12 s on 16 vCPUs (AMD EPYC).", "r²SCAN single point with band energies, 2 runs (12 atoms, 36 k-points): 11 s (bands at 37 k-points) and 17 s (bands at 106 k-points) on 16 vCPUs (AMD EPYC).", "r²SCAN+SOC single point with band energies (12 atoms, 36 k-points, with a search for the band edges over many further k-points): 36 s on 16 vCPUs (AMD EPYC).", "Together these used 21 vCPU-minutes."]}}